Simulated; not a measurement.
{"formula": "TaC", "space_group": "Fm-3m", "property": "the elastic constants, and the bulk, shear and Young's moduli", "method": {"name": "small strains, starting from the crystal as relaxed in MS2", "program": "VASP 6.6.1", "run_in": "MS2", "as_run": ["VASP strained the relaxed crystal, in MS2."], "in_general": "The cell is strained slightly along each independent direction, its atoms are relaxed, and the elastic constants are read from the stresses, in the ground state's own method and magnetic order. The moduli are Hill's means for a dense polycrystal at 0 K. They say how a perfect crystal gives at first, and nothing of when it yields or breaks. Our DFT code, VASP or ABINIT gives the forces and stresses, and our own scripts fit the constants to them. Outside our DFT code they also relax the atoms, and they correct VASP's stress for its cutoff."}, "notes": ["VASP strained the relaxed crystal, in MS2."], "structure": {"cell": {"a": 4.443}, "sites": [["Ta", "4a", 0, 0, 0], ["C", "4b", 0.5, 0.5, 0.5]], "relaxed_in": "MS2", "starting_structure": "a measured one from the Crystallography Open Database"}, "values": {"bulk_modulus_in_GPa": 348, "shear_modulus_in_GPa": 233, "Young's_modulus_in_GPa": 572}, "notes_on_the_results": {"notes": ["Elastic constants in GPa (atoms relaxed under strains of about 2%): C₁₁ = 786, C₁₂ = 130, C₄₄ = 185.", "A polycrystal, by Hill's mean: bulk modulus 348 GPa, shear modulus 233 GPa, Young's modulus 572 GPa, Poisson's ratio 0.23."]}, "run_times": {"this_calculation": ["The learned potential PET-OMat, finite-difference Hessian to precondition DFT's relaxation, 2 runs (2 atoms): 1 s each on 4 vCPUs (Intel Xeon).", "VASP, MS2 relaxation in a fixed cell for the elastic constants, 2 runs (2 atoms, 26×26×26 k-mesh, 1 step): 2.2 to 2.3 min each on 16 vCPUs (Intel Xeon).", "Together these used 71 vCPU-minutes."]}}